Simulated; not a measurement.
{"fragment": "SiH2I2", "formula": "SiH2I2", "covered_by": "N(CH3)2*, 5 in the cell, or 3.7 a nm²", "face": "Mo₃Si(110)", "about": "Part of a network of reactions for the thermal atomic layer deposition of Mo3Si on itself. The slab was cut from the crystal at rev-vdW-DF2's lattice (a = 4.891 Å), and is 6.7 Å thick, with its lowest 44% of atoms held and Si outermost. In rev-vdW-DF2 it had the lowest surface energy of 15 endings of 5 low-index faces that aren't polar, each in its smallest cell, at chemical potentials midway between those of the film's equilibria with its two neighbouring solids. In rev-vdW-DF2's tests of this slab with Cl, CO and an adatom, a finer k-mesh than the energies' moved an energy of adsorption by up to 0.008 eV (0.5%), a wider cell (where the site was the same) by 0.005 eV (0.3%), and more held layers by 0.05 eV (3.1%), where the percentages are of those energies' mean size.", "method": "Plane-wave PAW DFT in our DFT code. rev-vdW-DF2 made the structures and vibrations, from starts that learned potentials proposed, and r²SCAN+rVV10, optB88-vdW and RPBE are single points on those structures. optB88-vdW is close kin to rev-vdW-DF2, so their agreement shows little. RPBE has no dispersion, so it binds large fragments too weakly, to the slab and to each other. A star marks what is adsorbed. Energies are electronic, with no zero-point energy unless they say so. PET-MAD ran with D3 dispersion. The slab is Mo48Si24, with its lowest 32 atoms held, in a cell of 1.35 nm² by 25 Å, with a dipole correction. Its k-mesh is 2×2 shifted for structures and 3×3 shifted for energies, which are extrapolated from a Gaussian smearing of 0.2 eV. Each energy had a search for lower electronic states. rev-vdW-DF2's also tested for a magnet, and the other methods have spin only where it found one. In a bond or a structure the slab's atoms are marked (s) and the layer's (l), and z is from the slab's highest atom under the layer alone. Atoms count as bonded within 1.22 times the sum of their covalent radii plus 0.1 Å, and hollows of different stacking aren't told apart. Wavenumbers are with the slab held still, so by the reduced mass the stretch of a bond to one of its atoms is too low, by up to about half where that atom is much the lighter. The layer is held still too, so the stretch of a heavy atom's bond to one of its light atoms can be several times too low. The layer's copies are spectators, and whatever the equation names is added to them. Every structure has that same count, which stay whole on the slab but are arranged anew, and its energy is taken against the layer alone, as its own search arranged it, which needn't be the lowest way. What is added can squeeze the spectators into the rest of a small cell, which can cost more than on a wide face at this coverage. Only a metal atom that is added, bare or in a complex, may bond to spectators, and not if one of its ligands is their like. Any other bond to one counts as another species, and so as another step. Whether such a layer would form, or last at a process's temperature, isn't tested here.", "the_layer_alone_in_rev-vdW-DF2": {"copies_by_their_bonds": {"N to 1 Mo and 1 Si": 3, "N to 1 Si": 2}}, "known_errors": ["Against 9 binding energies of H, O and small molecules on Ru, Rh and Ir, derived from measurements, the mean absolute error was 0.33 eV (29% of the mean size) in rev-vdW-DF2, 0.49 (43%) in r²SCAN+rVV10, 0.33 (29%) in optB88-vdW and 0.29 (25%) in RPBE. In rev-vdW-DF2, all of them were too strong. RPBE's error is mostly that of NH₃ and two alkanes, which it binds too weakly or not at all. In rev-vdW-DF2, 7 differences between them of over 0.2 eV (0.61 on average) were 25% off, and 100% had the right sign. So rev-vdW-DF2 missed our pass mark (0.2 eV and 25%, with differences under 50% off and 85% right in sign). Trends between faces are barely tested. No measured case had a halogen, a precursor or a large ligand, or was on Mo or a compound.", "That check is of clean faces. Among spectators only two values were checked, water's binding among O on Ru and CO's barrier to burning among O on Rh (with 0.44 of a layer, against the measured 0.5), and the mean absolute error was 0.18 eV (20% of the mean size) in rev-vdW-DF2, 0.33 (37%) in r²SCAN+rVV10, 0.18 (21%) in optB88-vdW and 0.27 (30%) in RPBE. These are too few for a pass.", "A lower arrangement may exist. A fragment that is no step's reactant has seldom had such a start.", "Of 161 random states and tops on covered faces, a search twice as long from another seed found one lower by over 0.1 eV for 29 (18%), by 1.12 eV at most, and only a higher one for 25. It found one for 1 of the 2 that had none.", "In 14 random cases with no spin in the narrower cells, VASP's r²SCAN+rVV10 gave the saddles' heights over their two ends within 0.008 eV of this program's on average (1.0% of their mean size), and 0.04 eV at worst."], "search": "The learned potential PET-MAD relaxed 56 starts, and then 32 changes to the lowest. The starts brought the free molecule down onto the layer or into a hole in it, or took its poses from the clean face, so a lower form may lie behind a barrier. Some were set aside, as it broke up (5 starts). Another learned potential relaxed the lowest again. DFT relaxed 6 of the proposed structures. The given state is from one that was taken from the path of a step.", "reaction": "SiH2I2(g) → SiH2I2*", "its_energy_eV": {"covered": {"rev-vdW-DF2": -1.3, "r²SCAN+rVV10": -1.53, "optB88-vdW": -1.28, "RPBE": 0.44, "range": "1.97 eV, 173% of their mean size (0.25 eV without RPBE)", "signs": "differ, but only by RPBE's"}, "clean": {"rev-vdW-DF2": -1.87, "r²SCAN+rVV10": -1.96, "optB88-vdW": -1.75, "RPBE": -0.91}}, "rise_from_the_clean_face_eV": {"rev-vdW-DF2": 0.57, "r²SCAN+rVV10": 0.43, "optB88-vdW": 0.47, "RPBE": 1.34, "range": "0.91 eV, 130% of their mean size (0.14 eV without RPBE)", "signs": "agree"}, "in_rev-vdW-DF2": {"bonded": "Si to 2 Mo and 2 Si; H to 1 Mo (×2)", "bonded_on_the_clean_face": "Si to 2 Mo and 2 Si; H to 1 Mo (×2)", "bonds_to_the_slab_Å": {"Si2–Mo(s)": [2.53, 2.6], "Si2–Si(s)": [2.63, 2.73], "H3–Mo(s)": [1.82], "H4–Mo(s)": [1.86]}, "own_bonds_Å": {"I1–Si2": 2.57, "Si2–H3": 1.72, "Si2–H4": 1.68, "Si2–I5": 2.62}, "bader_charge_e": -0.59, "bader_charges_e": {"I1": -0.45, "Si2": 1.26, "H3": -0.47, "H4": -0.52, "I5": -0.42}, "work_function_eV": {"the_layer_alone": 3.42, "with_it": 4.05}, "wavenumbers_cm-1": "34 54 59 69 75 111 218 245 355 541 619 1010 1136 1435 1525", "to_the_nearest_spectators_Å": ["I5–H(l) 2.85", "I1–H(l) 3.12", "I5–H(l) 3.12"], "structure_Å": "I1 0.00 0.00 3.38; Si2 1.62 0.18 1.40; H3 1.09 1.80 1.17; H4 2.14 -1.41 1.23; I5 3.67 0.72 2.94; Mo(s) 1.99 -1.40 -0.63; Mo(s) 1.16 1.61 -0.64; Si(s) -0.45 -0.54 -0.22; Si(s) 3.60 0.73 -0.25; H(l) 4.43 3.46 3.16; H(l) -3.03 0.20 2.67; H(l) 4.75 -2.11 2.16"}, "doubts": ["Some of these results are doubtful; see the notes after them."], "notes_on_the_results": {"doubts": ["In rev-vdW-DF2 2 of 5 starts of SiH2I2* on the clean face didn't stay as they were. The lowest of those became SiHI2* + H*, 0.04 eV below the given state, which may be short-lived.", "On PET-MAD 36 of 112 starts of SiH2I2* on the clean face broke up, so it may split as it lands. Its state is only the lowest that stayed whole."]}, "run_times": ["a search for a fragment's layers with the learned potential PET-MAD (162 atoms): 3,865 s on 16 vCPUs (AMD EPYC).", "anneals by molecular dynamics, and relaxations with a learned potential, and not DFT (117 atoms): 123 s on one shared H100.", "relaxations with a learned potential, and not DFT, 2 runs (117 to 122 atoms): 1 to 2 s each on one shared H100.", "rev-vdW-DF2 relaxation of a slab in our DFT code, 11 runs (117 to 122 atoms): 144 to 470 s each on 16 vCPUs (AMD EPYC, Intel Xeon).", "rev-vdW-DF2 single point on a slab in our DFT code, with a search for lower electronic states, 4 runs (117 to 122 atoms): 30 to 1,116 s each on 16 vCPUs (AMD EPYC, Intel Xeon).", "a search for a fragment's poses with the learned potential PET-MAD (77 atoms): 943 s on 16 vCPUs (AMD EPYC).", "a search for a fragment's poses among spectators with the learned potential PET-MAD (122 atoms): 1,550 s on 16 vCPUs (Intel Xeon).", "r²SCAN+rVV10 single point on a slab in our DFT code, with a search for lower electronic states, 3 runs (117 to 122 atoms): 160 to 241 s each on 16 vCPUs (AMD EPYC).", "optB88-vdW single point on a slab in our DFT code, with a search for lower electronic states, 3 runs (117 to 122 atoms): 75 to 219 s each on 16 vCPUs (AMD EPYC, Intel Xeon).", "RPBE single point on a slab in our DFT code, with a search for lower electronic states, 3 runs (117 to 122 atoms): 52 to 85 s each on 16 vCPUs (AMD EPYC, Intel Xeon).", "rev-vdW-DF2 force constants of an adsorbate by finite differences in our DFT code (122 atoms): 1,193 s on 16 vCPUs (Intel Xeon).", "rev-vdW-DF2 relaxation with a molecule's height held in our DFT code, with the learned potential PET-MAD choosing the steps, 2 runs (122 atoms): 172 to 337 s each on 16 vCPUs (AMD EPYC, Intel Xeon)."]}